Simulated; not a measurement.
{"formula": "Zn2SnF6", "space_group": "P-31m", "property": "spin–orbit splittings at the band edges", "method": {"name": "r²SCAN with spin–orbit coupling", "program": "dft", "known_error": "In our tests on 11 semiconductors with no atom heavier than tellurium, r²SCAN's split-off energies were typically 5% under the measured ones (in Carrier and Wei, arXiv:cond-mat/0403409), while its gaps are usually too narrow, and its spin splittings have had only one test against measurement (Sakano et al., arXiv:1205.3005)."}, "notes": ["The bands, and so the gap, were made self-consistent with spin–orbit coupling, with no atom moved.", "The crystal has an inversion, which with time reversal keeps every level twofold, so no band's spins are split.", "Coordinates of k are in the reciprocal axes of the conventional cell.", "The remaining notes are on the crystal's structure and ground state.", "The gap of a halide in r²SCAN is typically 25 to 35% too narrow, by our tests."], "values": {"r²SCAN_gap_without_the_coupling_eV": 3.52, "r²SCAN_gap_with_the_coupling_eV": 3.5, "valence_top_at": "near k = (0.67, −0.33, 0.21)", "conduction_bottom_at": "A", "valence_spin_splitting_meV": 0, "valence_spin_splitting_coefficient_α_eV_Å": 0, "conduction_spin_splitting_meV": 0, "conduction_spin_splitting_coefficient_α_eV_Å": 0}, "structure": {"cell": {"a": 5.332, "c": 5.109}, "sites": [["Zn", "2c", "1/3", "2/3", 0], ["Sn", "1b", 0, 0, 0.5], ["F", "6k", 0.3628, 0, 0.2165]], "relaxed_in": "r²SCAN", "starting_structure": "a calculated one from the Alexandria database"}, "ground_state": {"method": "r²SCAN", "program": "dft", "energy_above_hull_meV_per_atom": 47, "magnetic_order": "none"}, "notes_on_the_results": {"notes": ["Without the coupling, neither edge is a threefold level that lies clear of the other bands, so no split-off energy is given."]}, "run_times": {"this_property": ["r²SCAN+SOC single point with band energies (9 atoms, 81 k-points, with a search for the band edges over many further k-points): 7 s on 16 vCPUs (AMD EPYC)."]}}